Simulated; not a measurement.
{"material": "amorphous In₂O₃ on InP", "family": "amorphous insulators on silicon, germanium and other cubic channels", "design": {"channel": "InP", "host": "In", "guest": null, "share": 0.1, "nitrogen": 0}, "what": "one periodic stack of amorphous In₂O₃ and InP(001), with two interfaces", "formula": "In112O108P40", "method": "A stack is periodic, with two abrupt interfaces on InP(001), and has no native oxide, interlayer, hydrogen or fixed charge. Both of the channel's faces end in In. The insulator has just enough extra anions to take the electrons of the faces' cut bonds. The insulator was melted and quenched between the faces by the learned potential PET-MAD, with every mass set to 25 u, under restraints that keep the channel whole, its back bonds free of anions, the anions apart and the film unpolarised. Then r²SCAN relaxed it for up to about eight steps at one k-point, with the channel's inner planes held, and lined up the two sides by the potentials at their atoms. The insulator's edges are medians over 6 cells of the glass alone, which PET-MAD quenched and r²SCAN relaxed. They are from PBE0 with 1/ε∞ of exact exchange, in one snapshot of PET-MAD's zero-point and 300 K vibrations. The channel's edges are HSE06's at r²SCAN's lattice, with the valence edge raised as spin–orbit coupling raises r²SCAN's. The code is our DFT code, but for the channel's lattice and spin–orbit shift and the glass's ε∞, which are VASP's.", "check_against_measurements": {"summary": "This method failed its check, against internal photoemission from one group on 12 channels and photoemission from seven groups on silicon. Between channels, a change in the insulator's conduction edge over the channel's valence edge was 0.68 eV off (root mean square), where 0.5 was allowed and predicting no change gives 0.70. A change of insulator was 0.69 eV off for electrons, against 0.64, and 0.87 for holes, against 0.92. Without silica, both were about twice as far off as predicting no change. Against internal photoemission, the conduction edges of insulators other than silica lay 0.5 eV too low on silicon, on average, and 0.5 eV too high on germanium. Barriers for holes were 0.7 eV too high on average, and Al₂O₃'s and HfO₂'s on silicon 0.9 to 2.3 eV too high. Nine of the alloy channels weren't compared, SiGe among them. The channel's gap, which the barrier for electrons subtracts, is unchecked, as are the density, the permittivity and the bonds.", "properties": {}}, "caveats": ["The potential feels no long-range field, and it sets where the ions near the interface end up, and so the interface's dipole. Melting eight pairs again in r²SCAN moved their mean barriers by up to 0.7 eV, and the standard errors leave that out.", "A stack has a gap if r²SCAN gives it over 0.3 eV at its one k-point. The others are averaged in, and the mean is unsound if they are the majority.", "By our own rule, a cell is partly crystallised if its cations' strongest Bragg peak is over half a perfect crystal's. Glassy ones have 0.15 to 0.4 of it, and some lie between.", "The hybrid's gaps of these glasses can miss those of real films by about 2 eV either way. Silica's is 9.9 eV against a measured 8.9 (Afanas'ev and Stesmans, 2000)."], "this_stack": {"electron_barrier_ev": null, "hole_barrier_ev": null, "r2scan_gap_at_one_k_point_ev": 0.229}, "mean_of_all_stacks": {"electron_barrier_ev": null, "hole_barrier_ev": null, "percent_with_a_gap": 40.0}, "partly_crystallised": false, "strongest_bragg_peak_of_the_cations": 0.181, "mean_atom_of_the_channel_faces": {"bonds_to_insulator_anions": 2.75, "bonds_to_insulator_cations": 0.188, "bonds_along_the_face": 0.0, "share_with_under_four_bonds": 0.0}, "largest_force_left_ev_angstrom": 0.03, "quench_ps": 14.1, "structure_from_learned_potential": {"lattice_angstrom": [[11.81, 0.0, 0.0], [0.0, 11.81, 0.0], [0.0, 0.0, 33.877]], "sites_fractional": [["In", 0.0334, 0.9793, 0.4509], ["In", 0.2537, 0.2462, 0.4367], ["In", 0.983, 0.4921, 0.434], ["In", 0.251, 0.7641, 0.4412], ["In", 0.5044, 0.9716, 0.4475], ["In", 0.7586, 0.2769, 0.4337], ["In", 0.5074, 0.4744, 0.4378], ["In", 0.7238, 0.759, 0.4495], ["P", 0.1237, 0.3733, 0.394], ["P", 0.3858, 0.1168, 0.396], ["P", 0.1299, 0.8759, 0.3919], ["P", 0.3734, 0.6164, 0.3976], ["P", 0.6273, 0.3763, 0.3853], ["P", 0.8865, 0.1214, 0.3995], ["P", 0.6255, 0.8735, 0.3943], ["P", 0.8658, 0.6358, 0.3958], ["In", 0.9975, 0.2447, 0.3507], ["In", 0.2551, 0.004, 0.3502], ["In", 0.9985, 0.7498, 0.3506], ["In", 0.2503, 0.501, 0.3505], ["In", 0.4962, 0.2432, 0.3487], ["In", 0.7559, 0.0057, 0.3526], ["In", 0.4967, 0.7448, 0.3518], ["In", 0.7563, 0.5089, 0.3481], ["P", 0.125, 0.125, 0.305], ["P", 0.375, 0.375, 0.305], ["P", 0.125, 0.625, 0.305], ["P", 0.375, 0.875, 0.305], ["P", 0.625, 0.125, 0.305], ["P", 0.875, 0.375, 0.305], ["P", 0.625, 0.625, 0.305], ["P", 0.875, 0.875, 0.305], ["In", 0.0, 0.0, 0.2615], ["In", 0.25, 0.25, 0.2615], ["In", 0.0, 0.5, 0.2615], ["In", 0.25, 0.75, 0.2615], ["In", 0.5, 0.0, 0.2615], ["In", 0.75, 0.25, 0.2615], ["In", 0.5, 0.5, 0.2615], ["In", 0.75, 0.75, 0.2615], ["P", 0.125, 0.375, 0.2179], ["P", 0.375, 0.125, 0.2179], ["P", 0.125, 0.875, 0.2179], ["P", 0.375, 0.625, 0.2179], ["P", 0.625, 0.375, 0.2179], ["P", 0.875, 0.125, 0.2179], ["P", 0.625, 0.875, 0.2179], ["P", 0.875, 0.625, 0.2179], ["In", 0.0, 0.25, 0.1743], ["In", 0.25, 0.0, 0.1743], ["In", 0.0, 0.75, 0.1743], ["In", 0.25, 0.5, 0.1743], ["In", 0.5, 0.25, 0.1743], ["In", 0.75, 0.0, 0.1743], ["In", 0.5, 0.75, 0.1743], ["In", 0.75, 0.5, 0.1743], ["P", 0.125, 0.125, 0.1307], ["P", 0.375, 0.375, 0.1307], ["P", 0.125, 0.625, 0.1307], ["P", 0.375, 0.875, 0.1307], ["P", 0.625, 0.125, 0.1307], ["P", 0.875, 0.375, 0.1307], ["P", 0.625, 0.625, 0.1307], ["P", 0.875, 0.875, 0.1307], ["In", 0.0006, 0.9968, 0.0871], ["In", 0.2574, 0.2417, 0.0858], ["In", 0.9977, 0.5028, 0.0881], ["In", 0.2516, 0.7495, 0.0873], ["In", 0.4979, 0.0043, 0.084], ["In", 0.7429, 0.2538, 0.0846], ["In", 0.4955, 0.5026, 0.0863], ["In", 0.7525, 0.7539, 0.0867], ["P", 0.1356, 0.3822, 0.0483], ["P", 0.3716, 0.1221, 0.0365], ["P", 0.1227, 0.8687, 0.0451], ["P", 0.3737, 0.6279, 0.0403], ["P", 0.6128, 0.3797, 0.0403], ["P", 0.8702, 0.118, 0.0432], ["P", 0.645, 0.893, 0.0432], ["P", 0.8787, 0.6287, 0.0444], ["In", 0.9864, 0.2703, 0.0134], ["In", 0.2458, 0.9761, 0.995], ["In", 0.0338, 0.7126, 0.9984], ["In", 0.2538, 0.488, 0.9958], ["In", 0.4956, 0.2641, 0.9896], ["In", 0.7555, 0.0278, 0.9859], ["In", 0.5213, 0.759, 0.0071], ["In", 0.7412, 0.5137, 0.0008], ["In", 0.0047, 0.171, 0.6708], ["In", 0.1807, 0.8244, 0.8467], ["O", 0.3561, 0.0543, 0.8344], ["In", 0.5995, 0.7749, 0.747], ["In", 0.5406, 0.0653, 0.7365], ["In", 0.7828, 0.0195, 0.4846], ["In", 0.5782, 0.0118, 0.6414], ["In", 0.092, 0.3276, 0.8523], ["O", 0.44, 0.0396, 0.6826], ["In", 0.3964, 0.8214, 0.5956], ["In", 0.7242, 0.2398, 0.784], ["In", 0.4779, 0.2887, 0.6103], ["In", 0.7609, 0.5223, 0.7035], ["O", 0.4836, 0.9903, 0.5827], ["O", 0.3197, 0.5781, 0.9419], ["O", 0.3417, 0.7731, 0.8254], ["In", 0.2555, 0.0493, 0.8867], ["O", 0.1647, 0.1079, 0.4635], ["In", 0.9488, 0.4426, 0.9457], ["O", 0.8071, 0.2554, 0.6108], ["O", 0.6449, 0.6588, 0.7007], ["O", 0.83, 0.9492, 0.8393], ["In", 0.499, 0.5536, 0.6687], ["In", 0.2922, 0.7577, 0.7664], ["In", 0.634, 0.4904, 0.8134], ["O", 0.4482, 0.5253, 0.5243], ["In", 0.1231, 0.9864, 0.7519], ["O", 0.7902, 0.572, 0.8298], ["In", 0.0053, 0.4474, 0.6778], ["In", 0.6738, 0.7591, 0.6469], ["O", 0.3415, 0.3502, 0.9701], ["O", 0.4422, 0.4627, 0.6112], ["In", 0.8868, 0.9237, 0.6339], ["O", 0.8698, 0.0537, 0.6768], ["O", 0.2771, 0.8667, 0.6424], ["In", 0.5862, 0.2586, 0.8776], ["In", 0.0903, 0.182, 0.5115], ["In", 0.3892, 0.87, 0.6904], ["In", 0.8736, 0.1467, 0.5656], ["O", 0.409, 0.4467, 0.7048], ["O", 0.8616, 0.3827, 0.995], ["O", 0.5102, 0.8339, 0.6452], ["O", 0.0796, 0.9672, 0.8717], ["O", 0.698, 0.4707, 0.5564], ["O", 0.1747, 0.7891, 0.9643], ["O", 0.5263, 0.9231, 0.7725], ["In", 0.5141, 0.0118, 0.9397], ["O", 0.9987, 0.357, 0.8001], ["In", 0.3247, 0.2945, 0.9117], ["In", 0.3516, 0.4576, 0.8217], ["In", 0.5513, 0.5615, 0.5712], ["In", 0.0029, 0.7311, 0.7537], ["O", 0.9465, 0.5233, 0.5697], ["O", 0.6756, 0.9023, 0.9445], ["In", 0.0546, 0.872, 0.925], ["In", 0.5373, 0.2332, 0.4935], ["O", 0.5928, 0.189, 0.6402], ["O", 0.1742, 0.3403, 0.496], ["O", 0.9935, 0.6383, 0.8059], ["In", 0.1109, 0.2754, 0.7614], ["In", 0.8997, 0.4946, 0.785], ["In", 0.3595, 0.0671, 0.5446], ["O", 0.8643, 0.044, 0.9343], ["O", 0.6494, 0.2085, 0.7261], ["In", 0.1719, 0.735, 0.6634], ["In", 0.9612, 0.7334, 0.4973], ["O", 0.6429, 0.895, 0.4899], ["O", 0.4924, 0.533, 0.8565], ["O", 0.1315, 0.4097, 0.7196], ["O", 0.0923, 0.5503, 0.9672], ["O", 0.7355, 0.0589, 0.5436], ["O", 0.1346, 0.1504, 0.7174], ["O", 0.6968, 0.3283, 0.8381], ["In", 0.1802, 0.2558, 0.6042], ["In", 0.0552, 0.4429, 0.5304], ["In", 0.735, 0.5049, 0.4963], ["O", 0.6247, 0.3771, 0.4768], ["In", 0.523, 0.9942, 0.8296], ["O", 0.421, 0.2912, 0.8593], ["In", 0.9498, 0.0708, 0.8258], ["O", 0.541, 0.3607, 0.9292], ["In", 0.1644, 0.5642, 0.9083], ["In", 0.9304, 0.6273, 0.8643], ["In", 0.5211, 0.3386, 0.7294], ["O", 0.8571, 0.4004, 0.4658], ["O", 0.847, 0.7522, 0.6408], ["O", 0.4878, 0.707, 0.911], ["O", 0.2743, 0.9216, 0.7333], ["O", 0.8952, 0.2987, 0.6976], ["O", 0.8765, 0.8743, 0.4646], ["O", 0.7405, 0.4255, 0.7634], ["O", 0.131, 0.8329, 0.7893], ["In", 0.3339, 0.7626, 0.9367], ["O", 0.3762, 0.1183, 0.9284], ["O", 0.2399, 0.3142, 0.8038], ["In", 0.7506, 0.9688, 0.8917], ["O", 0.9804, 0.8956, 0.7311], ["O", 0.8156, 0.7548, 0.8828], ["In", 0.969, 0.6665, 0.6064], ["O", 0.3977, 0.3355, 0.466], ["O", 0.1592, 0.6889, 0.7228], ["O", 0.9196, 0.5714, 0.728], ["O", 0.9254, 0.7971, 0.9587], ["O", 0.4951, 0.3913, 0.7879], ["O", 0.2649, 0.9132, 0.5604], ["O", 0.5951, 0.6184, 0.4664], ["In", 0.8278, 0.4215, 0.5956], ["O", 0.317, 0.6133, 0.6653], ["O", 0.6089, 0.8593, 0.8553], ["O", 0.2851, 0.6858, 0.5826], ["O", 0.0532, 0.3162, 0.6383], ["O", 0.2104, 0.4162, 0.5708], ["In", 0.4563, 0.6955, 0.4972], ["O", 0.6054, 0.1253, 0.9746], ["O", 0.6069, 0.613, 0.6249], ["O", 0.3995, 0.1965, 0.7389], ["O", 0.0331, 0.2851, 0.9542], ["O", 0.2409, 0.4376, 0.8749], ["O", 0.0519, 0.8329, 0.6324], ["O", 0.01, 0.477, 0.8876], ["O", 0.6011, 0.0796, 0.886], ["O", 0.7065, 0.9157, 0.6116], ["O", 0.6012, 0.6748, 0.801], ["O", 0.1619, 0.1012, 0.6434], ["In", 0.0156, 0.1408, 0.9203], ["O", 0.0933, 0.1106, 0.7941], ["In", 0.1447, 0.966, 0.6044], ["O", 0.9887, 0.2798, 0.5496], ["O", 0.5243, 0.7531, 0.5541], ["O", 0.399, 0.8411, 0.4665], ["In", 0.3858, 0.2075, 0.8033], ["O", 0.1793, 0.2102, 0.8908], ["O", 0.202, 0.1363, 0.5594], ["O", 0.0267, 0.7492, 0.5549], ["O", 0.292, 0.5747, 0.7806], ["O", 0.9487, 0.0763, 0.5019], ["O", 0.0369, 0.568, 0.4868], ["O", 0.8554, 0.5063, 0.6495], ["O", 0.3281, 0.2589, 0.6396], ["In", 0.1942, 0.7606, 0.5345], ["In", 0.2952, 0.1472, 0.6866], ["O", 0.4364, 0.256, 0.55], ["O", 0.6252, 0.6451, 0.9747], ["O", 0.8165, 0.5601, 0.944], ["O", 0.9748, 0.0354, 0.5976], ["O", 0.7985, 0.669, 0.497], ["In", 0.7609, 0.7303, 0.9413], ["O", 0.4137, 0.8864, 0.9735], ["O", 0.0975, 0.5815, 0.6405], ["In", 0.2667, 0.534, 0.6124], ["O", 0.6573, 0.9515, 0.7018], ["In", 0.3312, 0.3945, 0.5217], ["O", 0.0883, 0.7129, 0.8858], ["In", 0.7503, 0.7792, 0.8237], ["In", 0.7386, 0.2554, 0.6707], ["In", 0.4915, 0.7186, 0.8486], ["O", 0.1111, 0.8307, 0.4825], ["In", 0.8172, 0.9733, 0.7331], ["O", 0.2845, 0.8773, 0.8947], ["In", 0.2612, 0.5277, 0.7224], ["O", 0.9588, 0.2037, 0.8666], ["O", 0.8373, 0.1074, 0.7754], ["In", 0.4937, 0.5318, 0.9207], ["O", 0.7731, 0.8141, 0.7639], ["O", 0.4564, 0.0769, 0.4953], ["In", 0.6268, 0.9171, 0.5519], ["O", 0.6337, 0.4096, 0.6832], ["O", 0.5633, 0.1461, 0.799], ["O", 0.4316, 0.7363, 0.727], ["O", 0.2794, 0.6637, 0.4929], ["O", 0.132, 0.0249, 0.949], ["O", 0.6713, 0.1453, 0.4639]]}, "structure_after_r2scan": {"lattice_angstrom": [[11.81, 0.0, 0.0], [0.0, 11.81, 0.0], [0.0, 0.0, 33.877]], "sites_fractional": [["In", 0.026, 0.9761, 0.4417], ["In", 0.2432, 0.2461, 0.4369], ["In", 0.9788, 0.492, 0.4342], ["In", 0.2489, 0.7644, 0.4387], ["In", 0.5005, 0.978, 0.446], ["In", 0.7531, 0.2756, 0.4355], ["In", 0.5034, 0.4719, 0.438], ["In", 0.7169, 0.7619, 0.4485], ["P", 0.1195, 0.3752, 0.3938], ["P", 0.3799, 0.119, 0.3967], ["P", 0.1315, 0.871, 0.3879], ["P", 0.3717, 0.6146, 0.3973], ["P", 0.6266, 0.376, 0.386], ["P", 0.8833, 0.1229, 0.3993], ["P", 0.6222, 0.8759, 0.3935], ["P", 0.864, 0.6376, 0.3961], ["In", 0.9967, 0.245, 0.3504], ["In", 0.2562, 0.0055, 0.349], ["In", 0.9955, 0.7458, 0.3492], ["In", 0.2492, 0.4999, 0.35], ["In", 0.4952, 0.243, 0.3491], ["In", 0.7547, 0.0047, 0.3522], ["In", 0.4955, 0.7434, 0.3518], ["In", 0.7556, 0.5081, 0.3483], ["P", 0.125, 0.125, 0.305], ["P", 0.375, 0.375, 0.305], ["P", 0.125, 0.625, 0.305], ["P", 0.375, 0.875, 0.305], ["P", 0.625, 0.125, 0.305], ["P", 0.875, 0.375, 0.305], ["P", 0.625, 0.625, 0.305], ["P", 0.875, 0.875, 0.305], ["In", 0.0, 0.0, 0.2615], ["In", 0.25, 0.25, 0.2615], ["In", 0.0, 0.5, 0.2615], ["In", 0.25, 0.75, 0.2615], ["In", 0.5, 0.0, 0.2615], ["In", 0.75, 0.25, 0.2615], ["In", 0.5, 0.5, 0.2615], ["In", 0.75, 0.75, 0.2615], ["P", 0.125, 0.375, 0.2179], ["P", 0.375, 0.125, 0.2179], ["P", 0.125, 0.875, 0.2179], ["P", 0.375, 0.625, 0.2179], ["P", 0.625, 0.375, 0.2179], ["P", 0.875, 0.125, 0.2179], ["P", 0.625, 0.875, 0.2179], ["P", 0.875, 0.625, 0.2179], ["In", 0.0, 0.25, 0.1743], ["In", 0.25, 0.0, 0.1743], ["In", 0.0, 0.75, 0.1743], ["In", 0.25, 0.5, 0.1743], ["In", 0.5, 0.25, 0.1743], ["In", 0.75, 0.0, 0.1743], ["In", 0.5, 0.75, 0.1743], ["In", 0.75, 0.5, 0.1743], ["P", 0.125, 0.125, 0.1307], ["P", 0.375, 0.375, 0.1307], ["P", 0.125, 0.625, 0.1307], ["P", 0.375, 0.875, 0.1307], ["P", 0.625, 0.125, 0.1307], ["P", 0.875, 0.375, 0.1307], ["P", 0.625, 0.625, 0.1307], ["P", 0.875, 0.875, 0.1307], ["In", 0.0022, 0.9951, 0.0858], ["In", 0.2535, 0.2456, 0.0862], ["In", 0.9978, 0.5034, 0.0885], ["In", 0.2491, 0.7527, 0.0865], ["In", 0.4973, 0.0042, 0.0842], ["In", 0.7435, 0.2511, 0.0857], ["In", 0.4928, 0.5043, 0.0871], ["In", 0.7498, 0.7565, 0.0871], ["P", 0.1299, 0.3819, 0.0466], ["P", 0.3745, 0.1305, 0.0367], ["P", 0.1253, 0.8701, 0.0404], ["P", 0.3717, 0.6275, 0.0393], ["P", 0.6076, 0.3747, 0.0424], ["P", 0.8665, 0.1171, 0.0413], ["P", 0.6444, 0.8942, 0.0414], ["P", 0.8786, 0.6321, 0.044], ["In", 0.9731, 0.2775, 0.0123], ["In", 0.2494, 0.9968, 0.9948], ["In", 0.0302, 0.7115, 0.9958], ["In", 0.2495, 0.49, 0.9949], ["In", 0.4958, 0.2681, 0.9881], ["In", 0.7532, 0.0293, 0.9831], ["In", 0.5202, 0.7571, 0.0067], ["In", 0.734, 0.5131, 0.0077], ["In", 0.9911, 0.178, 0.6722], ["In", 0.1777, 0.8254, 0.8478], ["O", 0.3408, 0.0584, 0.8331], ["In", 0.5809, 0.7707, 0.7489], ["In", 0.5214, 0.0708, 0.7341], ["In", 0.7711, 0.0241, 0.4861], ["In", 0.5634, 0.0174, 0.6405], ["In", 0.085, 0.3355, 0.8526], ["O", 0.4191, 0.044, 0.6804], ["In", 0.3833, 0.823, 0.5957], ["In", 0.7055, 0.2393, 0.7827], ["In", 0.4583, 0.2936, 0.6093], ["In", 0.746, 0.5241, 0.7062], ["O", 0.4693, 0.9917, 0.583], ["O", 0.3177, 0.5818, 0.9407], ["O", 0.3405, 0.7695, 0.8249], ["In", 0.2478, 0.0509, 0.8879], ["O", 0.1414, 0.1074, 0.4609], ["In", 0.9443, 0.4436, 0.9429], ["O", 0.7917, 0.2663, 0.6095], ["O", 0.633, 0.6633, 0.7006], ["O", 0.8242, 0.9571, 0.8363], ["In", 0.4851, 0.5598, 0.6687], ["In", 0.2811, 0.7576, 0.7668], ["In", 0.6246, 0.4834, 0.817], ["O", 0.4415, 0.5256, 0.5218], ["In", 0.1129, 0.9891, 0.7528], ["O", 0.7855, 0.5262, 0.84], ["In", 0.9897, 0.4541, 0.679], ["In", 0.6621, 0.7621, 0.6464], ["O", 0.3396, 0.354, 0.9689], ["O", 0.4277, 0.4679, 0.6108], ["In", 0.8725, 0.9281, 0.6307], ["O", 0.8618, 0.0556, 0.6745], ["O", 0.264, 0.8689, 0.642], ["In", 0.5769, 0.2527, 0.8814], ["In", 0.0759, 0.1813, 0.5105], ["In", 0.3774, 0.872, 0.6904], ["In", 0.8565, 0.1569, 0.5648], ["O", 0.3928, 0.4513, 0.7039], ["O", 0.8472, 0.3891, 0.9896], ["O", 0.4978, 0.8365, 0.6456], ["O", 0.0773, 0.9686, 0.8714], ["O", 0.6866, 0.4834, 0.5564], ["O", 0.159, 0.7691, 0.9541], ["O", 0.4987, 0.9225, 0.7678], ["In", 0.508, 0.012, 0.9394], ["O", 0.9981, 0.3735, 0.7992], ["In", 0.314, 0.2988, 0.9116], ["In", 0.3404, 0.4644, 0.8227], ["In", 0.535, 0.5672, 0.5707], ["In", 0.9891, 0.7374, 0.7545], ["O", 0.9343, 0.5273, 0.5699], ["O", 0.6668, 0.9034, 0.9438], ["In", 0.0401, 0.8765, 0.9242], ["In", 0.528, 0.232, 0.4937], ["O", 0.5759, 0.1958, 0.6385], ["O", 0.1658, 0.3362, 0.4947], ["O", 0.9111, 0.6828, 0.8066], ["In", 0.1044, 0.2813, 0.7615], ["In", 0.8807, 0.4993, 0.7886], ["In", 0.348, 0.0698, 0.5447], ["O", 0.8612, 0.0383, 0.9301], ["O", 0.6318, 0.2162, 0.7248], ["In", 0.1567, 0.7413, 0.664], ["In", 0.9574, 0.7375, 0.4948], ["O", 0.6369, 0.8947, 0.4899], ["O", 0.4854, 0.5358, 0.8569], ["O", 0.1198, 0.4123, 0.7187], ["O", 0.0871, 0.545, 0.9666], ["O", 0.7124, 0.067, 0.5441], ["O", 0.1233, 0.1543, 0.7172], ["O", 0.6771, 0.3149, 0.8373], ["In", 0.1514, 0.2608, 0.6002], ["In", 0.0458, 0.4454, 0.5309], ["In", 0.7277, 0.5091, 0.4961], ["O", 0.6219, 0.3735, 0.4782], ["In", 0.5031, 0.9911, 0.8265], ["O", 0.4147, 0.2907, 0.8606], ["In", 0.9365, 0.0825, 0.8238], ["O", 0.5433, 0.3656, 0.93], ["In", 0.156, 0.5759, 0.9086], ["In", 0.9024, 0.6239, 0.8718], ["In", 0.5035, 0.3442, 0.7294], ["O", 0.8519, 0.4028, 0.4664], ["O", 0.8336, 0.7554, 0.6366], ["O", 0.4895, 0.7109, 0.9118], ["O", 0.2564, 0.9145, 0.7319], ["O", 0.8756, 0.3024, 0.6971], ["O", 0.8753, 0.8882, 0.465], ["O", 0.7243, 0.4295, 0.764], ["O", 0.1221, 0.8293, 0.7903], ["In", 0.3307, 0.7665, 0.9367], ["O", 0.3686, 0.1197, 0.9293], ["O", 0.231, 0.3194, 0.8042], ["In", 0.7393, 0.9595, 0.889], ["O", 0.9669, 0.903, 0.7331], ["O", 0.793, 0.7688, 0.8817], ["In", 0.9619, 0.6744, 0.604], ["O", 0.3915, 0.3356, 0.4651], ["O", 0.1407, 0.6898, 0.7228], ["O", 0.9083, 0.5721, 0.7308], ["O", 0.9153, 0.8048, 0.9598], ["O", 0.4801, 0.3933, 0.7884], ["O", 0.2537, 0.9135, 0.5595], ["O", 0.5918, 0.6187, 0.4655], ["In", 0.8099, 0.4357, 0.5972], ["O", 0.3023, 0.6191, 0.6649], ["O", 0.6028, 0.8642, 0.849], ["O", 0.2776, 0.685, 0.5806], ["O", 0.0419, 0.3236, 0.641], ["O", 0.2003, 0.4237, 0.569], ["In", 0.4514, 0.6979, 0.4952], ["O", 0.6046, 0.1303, 0.9705], ["O", 0.5913, 0.6183, 0.6243], ["O", 0.3816, 0.2029, 0.7374], ["O", 0.0215, 0.2835, 0.9532], ["O", 0.2376, 0.4463, 0.8753], ["O", 0.0388, 0.8374, 0.6312], ["O", 0.0117, 0.4757, 0.8858], ["O", 0.5891, 0.0736, 0.8842], ["O", 0.6918, 0.9187, 0.6109], ["O", 0.6093, 0.6705, 0.8017], ["O", 0.1402, 0.1051, 0.6416], ["In", 0.0089, 0.1417, 0.9185], ["O", 0.0822, 0.1166, 0.7931], ["In", 0.1299, 0.9706, 0.6021], ["O", 1.0, 0.2836, 0.556], ["O", 0.5117, 0.7569, 0.5531], ["O", 0.3981, 0.841, 0.4625], ["In", 0.377, 0.214, 0.8038], ["O", 0.1716, 0.2139, 0.8899], ["O", 0.1885, 0.1328, 0.5582], ["O", 0.0212, 0.7535, 0.5526], ["O", 0.2747, 0.5758, 0.7804], ["O", 0.9114, 0.1202, 0.5055], ["O", 0.0328, 0.5684, 0.487], ["O", 0.8384, 0.5115, 0.652], ["O", 0.305, 0.263, 0.6356], ["In", 0.1887, 0.7622, 0.532], ["In", 0.2774, 0.1551, 0.6835], ["O", 0.4229, 0.2579, 0.5489], ["O", 0.6295, 0.6355, 0.974], ["O", 0.84, 0.5813, 0.9302], ["O", 0.9577, 0.0323, 0.5918], ["O", 0.7961, 0.6728, 0.4949], ["In", 0.7549, 0.7343, 0.9422], ["O", 0.4077, 0.8894, 0.9735], ["O", 0.0835, 0.5872, 0.6402], ["In", 0.2521, 0.5376, 0.6124], ["O", 0.6427, 0.9756, 0.6981], ["In", 0.3212, 0.3974, 0.52], ["O", 0.0713, 0.7114, 0.8803], ["In", 0.7596, 0.7907, 0.8186], ["In", 0.7201, 0.2626, 0.6696], ["In", 0.4942, 0.7199, 0.8491], ["O", 0.1057, 0.8306, 0.4789], ["In", 0.8029, 0.9838, 0.7302], ["O", 0.2923, 0.8799, 0.8924], ["In", 0.2464, 0.5324, 0.7217], ["O", 0.9527, 0.2102, 0.8651], ["O", 0.8266, 0.1167, 0.7727], ["In", 0.4896, 0.5346, 0.9219], ["O", 0.7469, 0.8333, 0.7589], ["O", 0.4434, 0.077, 0.495], ["In", 0.6126, 0.9203, 0.5515], ["O", 0.6169, 0.4169, 0.6831], ["O", 0.5469, 0.1408, 0.7951], ["O", 0.4168, 0.7309, 0.7259], ["O", 0.2755, 0.6663, 0.4909], ["O", 0.1312, 0.0253, 0.9474], ["O", 0.655, 0.1402, 0.4607]]}, "definitions": "The barrier for holes is the channel's valence edge less the insulator's, and that for electrons is the insulator's conduction edge less the channel's. By our own rule, the glass's valence edge passes over one filled level for every 20 anions, which in oxides usually puts it 0.2 to 0.7 eV under the highest, and with nitrogen can put it further. Its conduction edge passes over up to as many empty levels that are spread over fewer than ten atoms.", "notes_on_the_results": {"why_null": "Most of this design's stacks have no gap, so charge can cross their interfaces and pin the line-up. The mean barriers are left null, as are those of each stack with no gap."}, "run_times": ["r²SCAN and HSE06 on the channel's crystal in our DFT code (8 atoms): 28 s on 16 vCPUs (AMD EPYC).", "melt, quench and vibrations of the glass with PET-MAD, 6 runs (115 atoms): 1,498 to 3,510 s each on 4 vCPUs (AMD EPYC, Intel Xeon).", "r²SCAN relaxation of the glass in our DFT code, 6 runs (115 atoms): 99 to 531 s each on 16 vCPUs (AMD EPYC, Intel Xeon).", "levels of the glass in our DFT code, once with HSE06 and twice with dielectric-dependent PBE0, 6 runs (115 atoms): 359 to 813 s each on 16 vCPUs (AMD EPYC, Intel Xeon).", "melt and quench of the insulator on the channel with PET-MAD, 10 runs (260 atoms): 1,040 to 4,468 s each on 16 vCPUs (AMD EPYC, Intel Xeon).", "r²SCAN relaxation of the stack in our DFT code, 10 runs (260 atoms): 276 to 1,397 s each on 16 vCPUs (AMD EPYC, Intel Xeon)."]}